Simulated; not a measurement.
{"material": "amorphous Sr₀.₆Hf₀.₄O₁.₄ on GaN", "family": "amorphous insulators on GaN and silicon carbide", "design": {"channel": "GaN", "host": "Sr", "guest": "Hf", "share": 0.4, "nitrogen": 0}, "what": "band alignment of amorphous Sr₀.₆Hf₀.₄O₁.₄ on GaN(0001)", "method": "The line-up is the mean of 10 stacks in r²SCAN, and the insulator's edges are the median of 6 vibrating cells in dielectric-dependent PBE0. All were quenched with the learned potential PET-MAD. The channel's edges are HSE06's, with spin–orbit coupling. The code is our DFT code, but for the channel's lattice and spin–orbit shift and the permittivity, which are VASP's. The interfaces are abrupt, with no interlayer. A stack has a gap if r²SCAN gives it over 0.3 eV at its one k-point. The others are averaged in, and the barriers are unsound if they are the majority. The optical permittivity is from r²SCAN in VASP.", "check_against_measurements": {"summary": "Barriers for holes were compared with 18 photoemission values from three groups, mostly of simple oxides on GaN. A change of insulator within one group's values was 0.63 eV off, against 1.03 eV for predicting no change, but among the metal oxides alone it was hardly better than predicting no change. Barriers for electrons failed the same check (1.6 eV off, no better than no change), and oxynitrides, the interface's own dipole and the other properties are unchecked.", "properties": {"barrier for holes": {"bar": "missed, with an error in a change of 0.63 eV, where 0.5 was allowed and predicting no change gives 1.03", "least_change_taken_as_resolved": "0.65 eV"}}, "failed": {"barrier for electrons": "an error in a change of 1.63 eV, against a bar of 0.50 and 1.60 for predicting no change"}}, "known_limit": "Against 12 measured cases on GaN and SiC, ten of this method's conduction edges were within about 0.8 eV, as often high as low. MgO's was about 3 eV too low, and that of an oxide of Al and Ti 1.5 eV too high. So a change in the barrier for electrons between insulators was no better than predicting none.", "caveats": ["By our own rule, a cell is partly crystallised if its cations' strongest Bragg peak is over half a perfect crystal's. Glassy ones have 0.15 to 0.4 of it, and some lie between.", "The hybrid's gaps of these glasses can miss those of real films by about 2 eV either way. Silica's is 9.9 eV against a measured 8.9 (Afanas'ev and Stesmans, 2000), and MgO's barriers on GaN are 2.3 eV for holes and 0.1 for electrons, against a measured 1.2 and 2.8 (Supardan and colleagues, 2019)."], "percent_of_stacks_with_a_gap": 100.0, "channel_gap_ev": 3.154, "values": {"electron_barrier_ev": 1.727, "hole_barrier_ev": 0.689, "insulator_gap_ev": 5.57, "density_g_cm3": 6.041, "optical_permittivity": 3.359}, "standard_errors_of_sampling": {"electron_barrier_ev": 0.153, "hole_barrier_ev": 0.153, "insulator_gap_ev": 0.064, "density_g_cm3": 0.035, "optical_permittivity": 0.01}, "partly_crystallised_but_counted_with_the_rest": {"stacks": "0 of 10", "cells_of_the_glass": "0 of 6"}, "definitions": "The barrier for holes is the channel's valence edge less the insulator's, and that for electrons is the insulator's conduction edge less the channel's. By our own rule, the glass's valence edge passes over one filled level for every 20 anions, which in oxides usually puts it 0.2 to 0.7 eV under the highest, and with nitrogen can put it further. Its conduction edge passes over up to as many empty levels that are spread over fewer than ten atoms.", "run_times": ["r²SCAN and HSE06 on the channel's crystal in our DFT code (4 atoms): 11 s on 16 vCPUs (Intel Xeon).", "melt, quench and vibrations of the glass with PET-MAD, 6 runs (101 atoms): 1,459 to 1,551 s each on 4 vCPUs (AMD EPYC).", "r²SCAN relaxation of the glass in our DFT code, 6 runs (101 atoms): 190 to 636 s each on 16 vCPUs (AMD EPYC, Intel Xeon).", "levels of the glass in our DFT code, once with HSE06 and twice with dielectric-dependent PBE0, 6 runs (101 atoms): 449 to 887 s each on 16 vCPUs (AMD EPYC, Intel Xeon).", "melt and quench of the insulator on the channel with PET-MAD, 10 runs (285 atoms): 770 to 1,426 s each on 16 vCPUs (AMD EPYC, Intel Xeon).", "r²SCAN relaxation of the stack in our DFT code, 10 runs (375 atoms): 594 to 1,557 s each on 16 vCPUs (AMD EPYC, Intel Xeon)."]}